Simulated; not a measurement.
{"formula": "Rb2NiFeS4", "space_group": "Fddd", "property": "band gap", "method": {"name": "HSE06, without phonons or spin–orbit coupling", "program": "dft", "known_error": "In our tests on 44 magnetic insulators of 3d metals, HSE06 missed the measured gap, mostly an edge of absorption, by 0.7 eV on average, and was usually too wide."}, "notes": ["The least direct gap is taken within one spin.", "HSE06's band edges were sought on its k-mesh, at points where the ground state's bands lie at or near their edges, and where its own levels pointed to a narrower gap. So a place that symmetry doesn't fix is usually taken from those bands, and is only rough.", "HSE06 can open a false gap in a magnetic chalcogenide, pnictide or intermetallic compound of V, Cr, Fe, Co or Ni that is really a metal, or make a real gap far too wide: in one of our tests three times the measured one.", "Coordinates of k are in the reciprocal axes of the conventional cell.", "The remaining notes are on the crystal's structure and ground state.", "r²SCAN's large moments can open a gap in a chalcogenide or pnictide of Fe, Co or Ni that is really a metal, as FeSe is, though a real gap may also be over twice as wide.", "r²SCAN+rVV10 can choose the wrong magnetic order, or give one to a crystal that really has none."], "structure": {"origin_choice": 2, "cell": {"a": 5.457, "b": 12.971, "c": 23.032}, "sites": [["Rb", "16g", 0.125, 0.125, 0.4464], ["Ni", "8a", 0.125, 0.125, 0.125], ["Fe", "8b", 0.125, 0.125, 0.625], ["S", "32h", 0.1264, 0.2811, 0.928]], "relaxed_in": "r²SCAN+rVV10", "starting_structure": "a calculated one from the Alexandria database"}, "values": {"band_gap_eV": 1.24, "gap_type": "indirect", "valence_top_at": "zone-boundary point k = (0.5, 0.5, 0.5)", "conduction_bottom_at": "near k = (0.41, 0, 0)", "least_direct_gap_eV": 1.29, "least_direct_gap_at": "near k = (0.48, 0.05, 0.48)"}, "ground_state": {"method": "r²SCAN+rVV10", "program": "dft", "energy_above_hull_meV_per_atom": 54, "band_gap_eV": 0.26, "magnetic_order": "ferrimagnetic"}, "notes_on_the_results": {"notes": ["At their nearest, the two edges' k-points lie 0.30 Å⁻¹ apart.", "Both edges belong to the majority spin."]}, "run_times": {"this_property": ["HSE06 single point with band energies (16 atoms, 24 k-points, bands at 4 k-points, spin-polarised): 1.7 min on 16 vCPUs (Intel Xeon)."]}}